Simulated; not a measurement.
{"formula": "Y3ScO6", "space_group": "Ia-3", "property": "point defect", "of": {"defect": "Y on Sc's site"}, "method": {"name": "DD-RSH-CAM supercell at one k-point, with the atoms held where r²SCAN left them after a search in PBEsol, and corrected for its size", "program": "VASP 6.6.1, with our DFT code for the band gap and the permittivities, and pydefect 0.10.1 for the correction", "known_error": "This sort of defect wasn't checked systematically, but donors' levels deeper than 0.1 eV were 0.4 eV from measured ones on average, and anion vacancies' 0.2 eV."}, "notes": ["An electron that might trap itself beside it wasn't sought. This Y has its usual valence at a charge of 0, so at −2 the last electrons may be trapped on the host's atoms beside it. This Y has no valence electron left to give once the defect's charge is 0, so at +2 the further holes are on the host's atoms. Only the nearest neighbours are listed, so longer bonds may be left out.", "The remaining notes are on the crystal's structure and ground state.", "The gap in r²SCAN is typically 20 to 30% too narrow, by our tests."], "caution": "Some of these results are doubtful; see the notes after them.", "structure": {"cell": {"a": 10.421}, "sites": [["Y", "24d", 0.2856, 0, 0.25], ["Sc", "8a", 0, 0, 0], ["O", "48e", 0.0921, 0.1357, 0.6277]], "relaxed_in": "r²SCAN", "starting_structure": "an ordered model of a disordered alloy, made by putting other elements into a structure from the Materials Project or the Crystallography Open Database and relaxing it with the learned potential PET-OMat"}, "values": {"host_band_gap_eV": 6.72, "stable_charges": null, "transition_levels": [{"charges": "+2/+1", "above_valence_band_eV": null, "below_conduction_band_eV": null}, {"charges": "+1/0", "above_valence_band_eV": null, "below_conduction_band_eV": null}, {"charges": "0/-1", "above_valence_band_eV": 6.29, "below_conduction_band_eV": 0.44}, {"charges": "-1/-2", "above_valence_band_eV": 6.46, "below_conduction_band_eV": 0.26}]}, "ground_state": {"method": "r²SCAN", "program": "our DFT code", "energy_above_hull_meV_per_atom": 29, "magnetic_order": "none"}, "notes_on_the_results": {"notes": ["Charges from +2 to −2 were calculated, in a supercell of 80 atoms whose images lie 10.4 Å apart. There, at one mean-value k-point, away from Γ, VASP relaxed 15 defect structures with PBEsol, and then, with r²SCAN, the best at each charge that the defect held. A relaxation stops, often at its first step in the second functional, once it is predicted to gain under 4 meV more in the first or 8 meV in the second, and that gain is counted. One that runs out of steps may have up to 50 meV left. The size correction (after Kumagai and Oba) uses a static permittivity of 14.5.", "VASP then ran DD-RSH-CAM on five of the defect's structures and on the perfect cell, with the atoms held. Those are the states that were stable in r²SCAN or might become so, and the hybrid hasn't tested any other charge. The valence-band top is the perfect cell's highest level, moved by r²SCAN's step from its k-point to the true top, and the gap of 6.7 eV is DD-RSH-CAM's by our DFT code. DD-RSH-CAM's share of exact exchange falls from 100% at short range to 26% at long range, which is the inverse of the crystal's electronic permittivity, and is half way between at 0.3 Å.", "The study in r²SCAN has these doubts. A hole traps itself beside it by 0.55 eV, and in the perfect crystal by 0.50 eV, so the defect hardly binds it, and the energy and levels at a charge of +1 aren't counted. The hybrid ran only on its structures, so a level beside a charge of +1 isn't settled here either.", "As the Fermi level rises through the gap, the defect's charge seems to go from +2 to +1, then 0, then −1, then −2. (+2/+1) isn't settled, and came out 0.60 eV above the valence-band top and 6.12 eV below the conduction-band bottom. (+1/0) isn't settled, and came out 1.32 eV above the valence-band top and 5.41 eV below the conduction-band bottom. (0/−1) lies 6.29 eV above the valence-band top and 0.44 eV below the conduction-band bottom. (−1/−2) lies 6.46 eV above the valence-band top and 0.26 eV below the conduction-band bottom.", "Counting from the valence-band top, the study from r²SCAN's energies, in HSE06's gap of 5.4 eV, has (+1/0) at 0.55 eV; (0/−1) at 5.14 eV; (−1/−2) at 5.28 eV. That puts (+1/0) 4.82 eV, (0/−1) 0.22 eV and (−1/−2) 0.09 eV below HSE06's conduction-band bottom. That study's energy at a charge of +1 isn't plain r²SCAN's, whose self-interaction tends to spread a carrier. The trapped hole's energy is taken from its orbital, as calculated in the same structure without that carrier. Not all of that study's levels are settled.", "At a charge of 0, it has 6 O at 2.27 Å, where Sc had 6 O at 2.17 Å. At a charge of −1, with one unpaired electron and 62% of the atoms' spin on six Y, it has 6 O at 2.27 Å, where Sc had 6 O at 2.17 Å. At a charge of +1, with one unpaired electron and 75% of the atoms' spin on one O, it has 6 O at 2.26 to 2.30 Å, where Sc had 6 O at 2.17 Å. At a charge of −2, it has 6 O at 2.27 Å, where Sc had 6 O at 2.17 Å. At a charge of +2, it has 6 O at 2.15 to 2.28 Å, where Sc had 6 O at 2.17 Å, and lies 0.3 Å off the site, and one O atom has moved 0.8 Å off its site, and two O have formed a bond of 1.56 Å.", "At a charge of +2, DD-RSH-CAM leaves a force of 1.6 eV/Å, net of any in the perfect cell, on an atom, so that state might gain up to some tenths of an eV by relaxing. With self-interaction taken out, the study in r²SCAN traps a hole 0.55 eV from the valence-band top, at a charge of +1. Methods can differ by half an eV or more on such a carrier, even on one structure.", "That near the conduction-band bottom, and at so high a charge, (−1/−2) may not lie in the gap at all, given the error of the correction for the cell's size.", "The charge −1 is stable by only 0.08 eV, which is within this method's error, so it may not be stable at all. In our tests on nine oxides of Zn, Cd or main-group metals, DD-RSH-CAM's gap was always wider than the measured one, by 0.7 eV on average. So this gap may be too wide, and levels may lie nearer one edge or both than is given.", "The remaining notes are on the crystal's structure and ground state.", "The crystal lies 29 meV per atom above another structure of this formula, one built by analogy with a form of Ho₃ScO₆, in space group R-3."]}, "run_times": {"this_property": ["Our DFT code, r²SCAN DFPT permittivity and Born charges with their ground state (40 atoms, 3×3×3 k-mesh, further k-points of its own for the field's response): 36 s on 16 vCPUs (AMD EPYC).", "Our DFT code, RPA@r²SCAN dielectric matrix at one q-point with its ground state (40 atoms, 1 k-point, 2,361 empty bands, 100 eV screening cutoff): 55 s on 16 vCPUs (AMD EPYC).", "Our DFT code, DD-RSH-CAM single point (40 atoms, 2×2×2 k-mesh): 84 s on 16 vCPUs (AMD EPYC).", "Our DFT code, DD-RSH-CAM's screened stand-in single point with band energies (40 atoms, 2×2×2 k-mesh, bands at 1 k-point): 2.3 min on 16 vCPUs (AMD EPYC).", "Our DFT code, r²SCAN single point (40 atoms, 3×3×3 k-mesh): 14 s on 4 vCPUs (Intel Xeon).", "Our DFT code, HSE06 single point with band energies (40 atoms, 2×2×2 k-mesh, bands at 1 k-point): 62 s on 16 vCPUs (AMD EPYC).", "Our DFT code, r²SCAN single point with band energies (40 atoms, 32 k-points, bands at 4 k-points): 19 s on 4 vCPUs (Intel Xeon).", "Our DFT code, r²SCAN DFPT Γ-point phonons, permittivity and Born charges with their ground state (40 atoms, 3×3×3 k-mesh, further k-points of its own for the field's response): 97 s on 16 vCPUs (AMD EPYC).", "pydefect, finite-size charge corrections, 22 runs: 2 to 4 s each on 4 vCPUs, summing to 53 s.", "Its runs, timed or not, include those on the perfect crystal, and the semilocal search for the defect's structures."]}}